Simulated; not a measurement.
{"step": "HCl* → Cl* + H*", "covered_by": "P*, 16 in the cell, or 10.2 a nm²", "face": "IrSi(011)", "about": "Part of a network of reactions for the thermal atomic layer deposition of IrSi on itself. The slab was cut from the crystal at rev-vdW-DF2's lattice (a = 5.556, b = 3.295, c = 6.265 Å), and is 7.4 Å thick, with its lowest 50% of atoms held and Si outermost. In rev-vdW-DF2 it had the lowest surface energy, by only 1 to 3%, of 38 endings of 9 low-index faces that aren't polar, each in its smallest cell, at chemical potentials midway between those of the film's equilibria with its two neighbouring solids. In rev-vdW-DF2's tests of this slab with Cl, CO and an adatom, a finer k-mesh than the energies' moved an energy of adsorption by up to 0.03 eV (1.6%), and more held layers by 0.07 eV (4.1%), where the percentages are of those energies' mean size.", "method": "Plane-wave PAW DFT in our DFT code. rev-vdW-DF2 made the structures and vibrations, from starts that learned potentials proposed, and r²SCAN+rVV10, optB88-vdW and RPBE are single points on those structures. optB88-vdW is close kin to rev-vdW-DF2, so their agreement shows little. RPBE has no dispersion, so it binds large fragments too weakly, to the slab and to each other. A star marks what is adsorbed. Energies are electronic, with no zero-point energy unless they say so. PET-MAD ran with D3 dispersion. The slab is Ir48Si48, with its lowest 48 atoms held, in a cell of 1.57 nm² by 25 Å, with a dipole correction. Its k-mesh is 2×2 shifted for structures and 2×2 shifted for energies, which are extrapolated from a Gaussian smearing of 0.2 eV. Each energy had a search for lower electronic states. rev-vdW-DF2's also tested for a magnet, and the other methods have spin only where it found one. In a bond or a structure the slab's atoms are marked (s) and the layer's (l), and z is from the slab's highest atom under the layer alone. Atoms count as bonded within 1.22 times the sum of their covalent radii plus 0.1 Å, and hollows of different stacking aren't told apart. Wavenumbers are with the slab held still, so by the reduced mass the stretch of a bond to one of its atoms is too low, by up to about half where that atom is much the lighter. The layer is held still too, so the stretch of a heavy atom's bond to one of its light atoms can be several times too low. The layer serves as the surface. Its atoms stay near their places in the lowest arrangement found in which all touch the slab, and none of the slab's moves by over about 1.8 Å. Each energy is taken against that layer alone. Whatever the equation names is added to the whole layer. Whether such a layer would form, or last at a process's temperature, isn't tested here. Each reactant and product is at its lowest found, in a cell of its own with the whole layer.", "the_layer_alone_in_rev-vdW-DF2": {"copies_by_their_bonds": {"P to 2 Ir": 8, "P to 1 Si": 8}, "contacts_of_bonding_length_between_copies": {"P–P": 16}}, "search": "The learned potential PET-MAD began 18 scans and 40 guesses with the bonds half made, and refined the lowest. DFT tried 3 of its lowest paths, and a lower one may exist. Moves between sites are taken to be faster than the step.", "known_errors": ["Against 15 barriers of small molecules on Ru, Rh, Ir and NiAl, derived from measurements (three are those of functionals that match molecular beams, one of them RPBE), the mean absolute error was 0.41 eV (46% of the mean size) in rev-vdW-DF2, 0.50 (55%) in r²SCAN+rVV10, 0.35 (39%) in optB88-vdW and 0.16 (18%) in RPBE. On average rev-vdW-DF2 put the 7 from the gas 0.56 eV (77%) too low, the 5 splittings on the surface 0.29 eV (31%) too low and the 3 recombinations 0.28 eV (22%) too high. In rev-vdW-DF2, 29 differences between them of over 0.2 eV (0.87 on average) were 58% off, and 86% had the right sign. So rev-vdW-DF2 missed our pass mark (0.2 eV and 25%, with differences under 50% off and 85% right in sign). RPBE met it. Trends between faces are barely tested. No measured case had a halogen, a precursor or a large ligand, or was on Mo or a silicide.", "That check is of clean faces. Among spectators only two values were checked, water's binding among O on Ru and CO's barrier to burning among O on Rh (with 0.44 of a layer, against the measured 0.5), and the mean absolute error was 0.18 eV (20% of the mean size) in rev-vdW-DF2, 0.33 (37%) in r²SCAN+rVV10, 0.18 (21%) in optB88-vdW and 0.27 (30%) in RPBE. These are too few for a pass.", "A lower arrangement may exist. A fragment that is no step's reactant has seldom had such a start.", "Of 161 random states and tops on covered faces, a search twice as long from another seed found one lower by over 0.1 eV for 29 (18%), by 1.12 eV at most, and only a higher one for 25. It found one for 1 of the 2 that had none.", "In 14 random cases with no spin in the narrower cells, VASP's r²SCAN+rVV10 gave the saddles' heights over their two ends within 0.008 eV of this program's on average (1.0% of their mean size), and 0.04 eV at worst."], "outcome": "The top is a saddle that was converged on DFT's forces, with a negative curvature along its mode. DFT relaxations from its two sides gave the structures before and after it. Those could stop at 0.05 eV/Å, so either may be a shelf and no true minimum.", "top_above_the_reactants_eV": {"covered": {"rev-vdW-DF2": 0.52, "r²SCAN+rVV10": 0.61, "optB88-vdW": 0.49, "RPBE": 0.71, "range": "0.22 eV, 38% of their mean size (0.12 eV without RPBE)"}, "clean": {"rev-vdW-DF2": 0.08, "r²SCAN+rVV10": 0.08, "optB88-vdW": 0.11, "RPBE": 0.23}}, "top_above_the_free_molecule_eV": {"covered": {"rev-vdW-DF2": 0.26, "r²SCAN+rVV10": 0.32, "optB88-vdW": 0.2, "RPBE": 0.76, "range": "0.56 eV, 145% of their mean size (0.12 eV without RPBE)", "signs": "agree"}, "clean": {"rev-vdW-DF2": -0.26, "r²SCAN+rVV10": -0.31, "optB88-vdW": -0.26, "RPBE": 0.22}}, "top_above_the_products_eV": {"covered": {"rev-vdW-DF2": 0.75, "r²SCAN+rVV10": 0.84, "optB88-vdW": 0.75, "RPBE": 0.75, "range": "0.09 eV, 12% of their mean size (0.09 eV without RPBE)"}, "clean": {"rev-vdW-DF2": 1.47, "r²SCAN+rVV10": 1.75, "optB88-vdW": 1.43, "RPBE": 1.55}}, "reaction_energy_eV": {"covered": {"rev-vdW-DF2": -0.23, "r²SCAN+rVV10": -0.23, "optB88-vdW": -0.26, "RPBE": -0.04, "range": "0.22 eV, 116% of their mean size (0.03 eV without RPBE)", "signs": "agree"}, "clean": {"rev-vdW-DF2": -1.39, "r²SCAN+rVV10": -1.67, "optB88-vdW": -1.33, "RPBE": -1.32}}, "rise_of_the_top_from_the_clean_face_eV": {"rev-vdW-DF2": 0.52, "r²SCAN+rVV10": 0.64, "optB88-vdW": 0.46, "RPBE": 0.54, "range": "0.18 eV, 33% of their mean size (0.18 eV without RPBE)", "signs": "agree"}, "rates": {"about": "By transition-state theory, at kT/h over the highest in free energy of the top and the two sides, with no tunnelling, diffusion or count of equivalent paths. Where two fragments meet, a constant is per site, and is to be multiplied by both coverages. The adsorbate's atoms vibrate harmonically on a rigid slab, with imaginary modes and those under 50 cm⁻¹ raised to that, which understates the entropy of what is loosely bound. They leave out the layer's own vibrations and the entropy of its arrangements.", "°C": [200, 300, 400], "forward": {"rev-vdW-DF2_zero_point_change_to_the_top_eV": -0.09, "rev-vdW-DF2_prefactor_over_the_top_at_300_°C_per_s": "1.1e+12", "log10_rate_constant_per_s": {"rev-vdW-DF2": [7.4, 8.2, 8.8], "r²SCAN+rVV10": [6.5, 7.5, 8.2], "optB88-vdW": [7.7, 8.5, 9.0], "RPBE": [5.4, 6.6, 7.4], "range": [2.3, 1.9, 1.6], "range_without_RPBE": [1.2, 1.0, 0.8]}}, "backward": {"rev-vdW-DF2_zero_point_change_to_the_top_eV": -0.12, "rev-vdW-DF2_prefactor_over_the_top_at_300_°C_per_s": "1.2e+13", "log10_rate_constant_per_s": {"rev-vdW-DF2": [6.3, 7.5, 8.4], "r²SCAN+rVV10": [5.3, 6.7, 7.7], "optB88-vdW": [6.3, 7.5, 8.4], "RPBE": [6.3, 7.5, 8.4], "range": [1.0, 0.8, 0.7], "range_without_RPBE": [1.0, 0.8, 0.7]}}, "from_the_gas": {"about": "Of an ideal gas that is trapped at every collision, and then either leaves or takes this step, on 15 sites a nm².", "collisions_per_site_and_s_at_10_Pa": [13000.0, 12000.0, 11000.0], "log10_chance_per_collision": {"rev-vdW-DF2": [-4.5, -4.0, -3.7], "r²SCAN+rVV10": [-5.2, -4.6, -4.1], "optB88-vdW": [-3.8, -3.5, -3.2], "RPBE": [-9.8, -8.4, -7.4], "range": [6.0, 4.9, 4.2], "range_without_RPBE": [1.4, 1.1, 0.9]}}}, "in_rev-vdW-DF2": {"apart": {"HCl*": "no bond to the slab", "Cl*": "Cl to 1 P", "H*": "H to 1 P"}, "along_the_path": {"before": {"eV_against_the_top_on_the_structures_mesh": -0.49, "parting_Cl1–H2_Å": 1.31, "bonded": "no bond to the slab"}, "top": {"eV_against_the_top_on_the_structures_mesh": 0.0, "parting_Cl1–H2_Å": 1.57, "bonded": "H to 1 P"}, "after": {"eV_against_the_top_on_the_structures_mesh": -0.83, "parting_Cl1–H2_Å": 2.52, "bonded": "Cl to 1 P; H to 1 P"}}, "at_the_top": {"bonds_to_the_slab_Å": {"H2–P(l)": [1.72]}, "own_bonds_Å": {"Cl1–H2": 1.57}, "bader_charge_e": -0.27, "bader_charges_e": {"Cl1": -0.47, "H2": 0.2}, "work_function_eV": {"the_layer_alone": 4.91, "with_it": 5.3}, "wavenumbers_cm-1": "699i 49 123 215 741 822", "structure_Å": "Cl1 0.00 0.00 3.45; H2 -0.90 1.19 2.93; P(l) -1.54 2.59 2.17"}}, "doubts": ["Some of these results are doubtful; see the notes after them."], "notes_on_the_results": {"doubts": ["Cl* moves an atom of the slab or the layer by 1.31 Å, so it doesn't simply lie on the face as that was cut.", "In rev-vdW-DF2 2 of 3 starts of Cl* didn't stay as they were. The lowest of those moved an atom of the surface by 1.6 Å, 0.61 eV below the given state, which may be short-lived.", "H* moves an atom of the slab or the layer by 1.14 Å, so it doesn't simply lie on the face as that was cut.", "The top moves an atom of the slab or the layer by 0.93 Å, so it doesn't simply lie on the face as that was cut."]}, "run_times": ["a search for a fragment's layers with the learned potential PET-MAD (124 atoms): 3,946 s on 16 vCPUs (AMD EPYC).", "anneals by molecular dynamics, and relaxations with a learned potential, and not DFT (112 atoms): 99 s on one shared H100.", "relaxations with a learned potential, and not DFT (112 atoms): 1 s on one shared H100.", "rev-vdW-DF2 relaxation of a slab in our DFT code, 5 runs (112 atoms): 118 to 201 s each on 16 vCPUs (AMD EPYC).", "rev-vdW-DF2 single point on a slab in our DFT code, with a search for lower electronic states, 4 runs (112 to 114 atoms): 65 to 403 s each on 16 vCPUs (AMD EPYC, Intel Xeon).", "a search for a fragment's poses with the learned potential PET-MAD (114 atoms): 183 s on 16 vCPUs (AMD EPYC).", "a search for a step's saddles with the learned potential PET-MAD, 2 runs (114 atoms): 1,627 to 2,067 s each on 16 vCPUs (AMD EPYC).", "rev-vdW-DF2 search for a saddle and its ends in our DFT code, with the learned potential PET-MAD choosing the steps (114 atoms): 1,124 s on 16 vCPUs (AMD EPYC).", "r²SCAN+rVV10 single point on a slab in our DFT code, with a search for lower electronic states, 2 runs (112 to 114 atoms): 183 to 405 s each on 16 vCPUs (Intel Xeon).", "optB88-vdW single point on a slab in our DFT code, with a search for lower electronic states, 2 runs (112 to 114 atoms): 50 to 65 s each on 16 vCPUs (AMD EPYC, Intel Xeon).", "RPBE single point on a slab in our DFT code, with a search for lower electronic states, 2 runs (112 to 114 atoms): 27 to 37 s each on 16 vCPUs (AMD EPYC).", "rev-vdW-DF2 force constants of an adsorbate by finite differences in our DFT code (114 atoms): 333 s on 16 vCPUs (Intel Xeon)."]}